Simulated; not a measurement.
{"formula": "MgMn2Au8", "space_group": "C2/m", "property": "relaxed structure and formation energy", "method": {"name": "r²SCAN", "program": "our DFT code", "known_error": "On magnetic metals in our tests, it missed measured formation enthalpies by 0.08 eV per atom and volumes by 2% on average. Its competing phases and elements may have used any of our builds. Put on one zero, their energies agreed within 0.13 meV per atom in nine of ten, but about one magnetic run in fifty ended in another state."}, "notes": ["A learned potential took the relaxation's first steps, and DFT finished it. No distortion of lower symmetry was looked for, except any that an order of spins or orbitals brings, so the crystal may be unstable against one.", "The values with spin–orbit coupling rest on a further run, with no atom moved and the spins started along c. All the others leave it out. In our tests on six compounds, our DFT code and VASP differed by 0.01 eV per atom on average in the coupling's effect on the formation energy.", "The hull is built from a list of measured and predicted phases of these elements, in the same method. Most of those were relaxed by a learned potential and then loosely by DFT, which in a few left the potential's cell as it was.", "In our tests the cohesive energies of 22 transition metals missed by 0.4 eV per atom on average, and a compound carries its elements' errors in proportion.", "The states at the Fermi level are averaged over about 0.1 eV.", "A label such as Au1 counts that element's sites, in the structure's order.", "The formation energy is relative to hcp Mg, antiferromagnetic δ-Mn (lower in r²SCAN than its usual form) and fcc Au.", "Our list of phases has no other structure of this formula, so none was compared.", "r²SCAN can give a metal moments that are too large, or that the real one lacks, and can choose the wrong order."], "caution": "Some of these results are doubtful; see the notes after them.", "values": {"formation_energy_eV_per_atom": -0.297, "energy_above_hull_meV_per_atom": 20, "cohesive_energy_eV_per_atom": 3.53, "band_gap_eV": 0.0, "states_at_fermi_level_per_eV_per_atom": 0.29, "unenhanced_sommerfeld_coefficient_mJ_per_K2_per_mol_of_atoms": 0.68, "density_g_per_cm3": 15.14, "volume_Å3_per_atom": 17.04, "magnetic_order": "antiferromagnetic", "kind_of_order_is_decided_in_this_method": true, "net_moment_μB_per_formula_unit": 0.0, "formation_energy_with_spin_orbit_eV_per_atom": -0.307, "band_gap_with_spin_orbit_eV": 0.0, "states_at_fermi_level_with_spin_orbit_per_eV_per_atom": 0.3, "dimensions_of_bonding": 3, "is_polar": false, "nearest_neighbours_Å": {"Mn–Au": 2.78, "Mg–Au": 2.87}, "neighbours": {"Mg": "12 Au (2 at 2.87, 2 at 2.88 and 8 at 2.91 Å) [cuboctahedron]", "Mn": "10 Au at 2.78 to 2.88 Å and 2 Mn at 3.03 Å [cuboctahedron]", "Au1": "3 Mn (2 at 2.78 and 1 at 2.84 Å), 8 Au at 2.84 to 3.17 Å and 1 Mg at 2.88 Å [cuboctahedron]", "Au2": "3 Mn (1 at 2.84 and 2 at 2.88 Å), 8 Au at 2.86 to 2.92 Å and 1 Mg at 2.87 Å [cuboctahedron]", "Au3": "3 Mn (2 at 2.83 and 1 at 2.85 Å), 7 Au at 2.84 to 2.94 Å and 2 Mg at 2.91 Å [cuboctahedron]", "Au4": "1 Mn at 2.84 Å, 9 Au at 2.86 to 3.00 Å and 2 Mg at 2.91 Å [cuboctahedron]"}, "lowest_mixture_of_other_formulas": [{"formula": "MnAu2", "space_group": "I4/mmm", "share_of_atoms": 0.455, "formation_energy_eV_per_atom": -0.299, "structure_is_from": "the Materials Project"}, {"formula": "Mg3Au10", "space_group": "P6_3/m", "share_of_atoms": 0.394, "formation_energy_eV_per_atom": -0.382, "structure_is_by_analogy": true}, {"formula": "MnAu4", "space_group": "I4/m", "share_of_atoms": 0.151, "formation_energy_eV_per_atom": -0.199, "structure_is_from": "the Materials Project"}], "energy_above_that_mixture_meV_per_atom": 20}, "structure": {"cell": {"a": 14.651, "b": 4.089, "c": 6.555, "beta": 107.27}, "sites": [["Mg", "2a", 0, 0, 0], ["Mn", "4i", 0.2764, 0, 0.3563], ["Au", "4i", 0.0997, 0, 0.451], ["Au", "4i", 0.1804, 0, 0.9109], ["Au", "4i", 0.3591, 0, 0.8091], ["Au", "4i", 0.4558, 0, 0.272]], "relaxed_in": "r²SCAN", "before_relaxation": {"source": "a calculated one from the Alexandria database", "space_group": "C2/m", "cell": {"a": 14.565, "b": 4.181, "c": 6.656, "beta": 108.79}, "sites": [["Mg", "2a", 0, 0, 0], ["Mn", "4i", 0.278, 0, 0.3551], ["Au", "4i", 0.1003, 0, 0.4544], ["Au", "4i", 0.18, 0, 0.9139], ["Au", "4i", 0.3554, 0, 0.8002], ["Au", "4i", 0.4567, 0, 0.2683]]}}, "notes_on_the_results": {"notes": ["Against the structure on which the magnetic orders were first compared, the lowest one's relaxation strains the crystal by up to 1.1% and shifts atoms by up to 0.05 Å."]}, "run_times": {"relaxation_and_ground_state": ["The learned potential PET-OMat, first guess at the structure, which DFT may not use (11 atoms): 13 s on 4 vCPUs (AMD EPYC).", "Our DFT code, r²SCAN single point (11 atoms, 60 k-points, spin-polarised): 18 s on 4 vCPUs (AMD EPYC).", "Our DFT code, r²SCAN single point, 19 runs (spin-polarised): from 12 s (11 atoms, 240 k-points, light settings) to 51 s (22 atoms, 288 k-points) on 16 vCPUs (AMD EPYC), summing to 9.4 min.", "Our DFT code, r²SCAN relaxation, 7 runs (spin-polarised): from 24 s (11 atoms, 225 k-points, 5 steps) to 68 s (11 atoms, 576 k-points, 4 steps) on 16 vCPUs (AMD EPYC), summing to 5.5 min.", "Our DFT code, r²SCAN single point with band energies (11 atoms, 576 k-points, bands at 366 k-points, spin-polarised): 86 s on 16 vCPUs (AMD EPYC).", "Our DFT code, r²SCAN single point with density of states (11 atoms, 135 k-points, 1,080-point k-mesh for the density of states, spin-polarised): 45 s on 16 vCPUs (AMD EPYC).", "Our DFT code, r²SCAN+SOC single point with density of states (11 atoms, 135 k-points, 1,080-point k-mesh for the density of states): 3.2 min on 16 vCPUs (AMD EPYC).", "Together these used 5.4 vCPU-hours."]}}